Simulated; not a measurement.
{"material": "amorphous SiO₂/largely crystalline HfO₂ with an oxide layer of Sr, at 10.9×10¹⁴ cations/cm²", "family": "thinner and thicker dipole layers between amorphous silica and largely crystalline hafnia", "design": {"dopant": "Sr", "codopant": null, "share": 50, "cations": 12}, "added_cations_1e14_per_cm2": {"Sr": 10.88}, "method": "Learned potentials made this structure. NEP89 quenched the two films, and PET-MAD relaxed them, and then, with every mass set to 25 u, melted the middle of the stack at 5000 K, held it at 3200 K for 4.5 ps, cooled it to 1400 K in 9 ps and then to 100 K, and relaxed it. r²SCAN at 500 eV (PAW, Γ point, dipole correction) then relaxed it for up to 12 steps, towards 0.12 eV/Å. Atoms tagged 0 stayed where the potentials put them, and those tagged 2 moved as one body. The undoped stacks' and crystalline oxides' values were calculated beforehand in the DFT code, with the same PAW files. A threshold shift is the vacuum step of a blank, which is the same stack with a layer of HfO₂, less this stack's. The blank's layer has as many cations as this one. What HSE06 adds to the blank is taken from a blank with eight. No cell was tested for whether bonds still join the silica to the hafnia.", "check_against_measurements": "At this dose the method failed its check. With La, Al and Y, mean shifts from the blank were 0.37 V off, where predicting no shift gives 0.29, though the three came out in the measured order. From the stack with no layer, which wasn't the check's zero, they were 0.20 V off. The measured values were interpolated or scaled from other doses, and the other elements and quantities are unchecked at this one. Measured with Sr alone, in other stacks: the most negative of five caps of unknown dose (Kirsch et al., Applied Physics Letters, 2008), whose shifts were 0.25 to 0.6 V in size (Sivasubramani et al., VLSI Symposium 2007).", "limits": "There is no silicon channel, gate metal or fixed charge, and the layer was put at the interface by hand. The potentials have no explicit long-range electrostatics. PET-MAD's energies favour large dipoles more than r²SCAN's do, so it probably exaggerates differences between layers. The slab's free faces can set its gap. The melt's height is fixed by an assumed volume for each oxide, which the added thickness mostly repeats.", "note": "This is one small glass. Its step scatters from glass to glass by 0.6 to 1.2 V, depending on the layer, so only the mean of many is a prediction. A state's shares are as the DFT code divides it among the atoms, and another division would give other shares.", "zero_of_the_shifts": "The blank only adds HfO₂ to HfO₂, which should shift nothing, yet its vacuum step lies 0.41 ± 0.05 V from that of the stack with no layer, for an unknown cause. So the zero of these shifts is unsure by about that much, and those from the blank were mostly more negative than the measured ones.", "threshold_shift_of_all_cells_V": {"mean": -1.608, "standard_error": 0.092, "cells": 128, "mean_from_the_stack_with_no_layer": -1.198}, "r2SCAN": {"vacuum_step_hafnia_less_silica_eV": 0.752, "slab_gap_eV": 3.081, "highest_filled_state_shares": {"Si": 0.0, "O": 0.92, "Hf": 0.01, "Sr": 0.07}, "lowest_empty_state_shares": {"Si": 0.23, "O": 0.69, "Hf": 0.0, "Sr": 0.08}, "threshold_shift_V": -2.205, "largest_force_left_eV_per_angstrom": 0.116, "dopants": {"Sr": {"effective_coordination_number": 5.17, "oxygen_bond_angstrom": 2.538, "share_of_its_oxygens_on_Si": 0.46, "share_of_its_oxygens_on_Hf": 0.54}}, "Si_O_Si_bridges": 43, "oxygens_on_one_Si": 10, "O_O_bonds": 0}, "structure_from_the_learned_potentials": {"cell_angstrom": [10.5, 10.5, 30.0], "elements": "Si O Si O O O O O O Si O O Si O O O Si O O O Si O O O Si O O O O O Si O Si Si Si Si Si Si O O O O O Si Si O O O Si O O Si O Si Si O O Si O Si O O O O Si O O O O O Si O O O O Hf O O O O Hf O O Hf O Hf Hf O O O O O Hf O Hf O Hf O Hf Hf Hf O Hf O Hf O Hf O Hf O O Hf O O Hf O Hf O O O O O O Hf Hf Hf Hf O O O O Hf O O O O O O O O O Hf O O O Sr Sr Sr O O Sr Sr Sr O O O O Sr Sr Sr O Sr Sr Sr O O O O", "tags": "110101100111101110000000111110101111000111001001001010011001101110010001122221121222121211112112111212122211222112112211121112211222222211112212111111111111111111111111", "positions_angstrom": [[10.189, 1.788, 13.109], [0.54, 2.774, 12.124], [9.562, 9.841, 6.313], [9.687, 7.815, 9.091], [8.583, 8.67, 5.705], [8.632, 1.778, 12.578], [0.392, 0.355, 12.972], [3.155, 3.699, 7.868], [9.185, 4.072, 5.608], [2.52, 6.106, 10.888], [3.496, 0.59, 9.637], [9.843, 4.605, 10.609], [8.111, 7.514, 9.288], [2.905, 9.26, 7.601], [3.619, 8.626, 10.188], [5.563, 3.349, 9.622], [2.792, 9.725, 9.206], [1.441, 1.63, 7.304], [7.373, 2.01, 5.788], [2.531, 6.176, 7.318], [7.741, 3.559, 6.239], [5.068, 5.57, 7.598], [2.299, 7.861, 5.378], [6.284, 1.317, 8.059], [1.792, 10.264, 13.63], [1.338, 3.049, 9.646], [10.064, 8.488, 11.562], [7.829, 2.009, 10.036], [7.641, 8.378, 10.638], [8.574, 0.166, 7.33], [8.56, 8.055, 12.043], [7.752, 3.458, 7.895], [3.621, 8.468, 11.858], [6.77, 2.66, 8.914], [7.456, 2.381, 11.579], [3.978, 1.777, 14.567], [7.122, 0.737, 6.803], [2.515, 6.272, 5.701], [0.587, 4.054, 7.324], [5.015, 8.964, 12.402], [6.072, 1.702, 11.946], [3.484, 5.536, 9.736], [2.121, 0.061, 5.4], [1.067, 1.28, 5.735], [8.403, 5.225, 11.044], [4.037, 5.784, 5.224], [10.129, 0.573, 5.401], [1.212, 9.519, 9.653], [3.575, 5.255, 8.153], [0.416, 9.106, 6.825], [10.226, 2.426, 14.577], [7.108, 8.424, 6.404], [5.393, 1.053, 14.678], [5.492, 5.781, 6.038], [1.964, 9.177, 6.275], [1.855, 4.768, 11.573], [8.116, 8.681, 13.412], [1.657, 3.068, 8.04], [7.347, 8.009, 7.964], [0.685, 3.806, 10.918], [7.83, 5.958, 9.696], [6.373, 9.893, 6.245], [3.376, 6.83, 12.051], [1.312, 6.969, 10.306], [0.344, 8.259, 10.154], [0.985, 2.749, 5.026], [1.237, 5.369, 5.153], [3.917, 3.307, 13.992], [6.233, 7.219, 5.772], [6.572, 4.59, 5.712], [0.334, 4.105, 5.723], [8.552, 6.4, 12.154], [7.23, 4.223, 16.021], [2.363, 8.206, 23.154], [0.6, 3.272, 24.969], [4.112, 7.092, 23.44], [5.858, 5.686, 22.954], [7.295, 3.407, 19.406], [4.918, 4.344, 20.793], [7.616, 0.466, 24.906], [5.78, 2.511, 20.582], [4.108, 3.276, 24.967], [0.606, 0.463, 24.911], [4.106, 1.841, 23.442], [4.386, 4.369, 16.769], [0.612, 7.089, 23.447], [9.185, 2.562, 20.026], [7.604, 3.275, 24.965], [7.616, 9.261, 21.594], [4.753, 2.665, 18.757], [6.109, 0.498, 19.754], [6.534, 9.485, 17.265], [9.354, 4.425, 24.542], [2.322, 1.456, 18.82], [5.728, 6.116, 20.581], [2.35, 0.429, 22.957], [9.447, 9.504, 20.936], [4.146, 7.172, 21.323], [6.221, 3.775, 17.704], [2.354, 4.424, 24.542], [2.442, 7.942, 20.203], [5.856, 2.957, 23.147], [2.244, 0.714, 20.724], [4.104, 5.716, 24.908], [0.602, 1.839, 23.44], [4.118, 8.524, 24.969], [5.778, 9.49, 20.982], [0.734, 6.925, 21.378], [5.857, 4.426, 24.536], [7.612, 8.525, 24.966], [5.862, 8.209, 23.145], [7.806, 0.44, 17.926], [2.48, 6.117, 19.343], [9.355, 5.685, 22.961], [6.602, 7.465, 17.569], [9.029, 0.388, 19.631], [9.365, 9.677, 24.538], [9.366, 8.207, 23.153], [9.327, 7.889, 19.778], [0.598, 1.967, 21.19], [7.553, 6.468, 21.336], [0.617, 8.522, 24.974], [8.929, 0.061, 16.361], [3.119, 2.976, 17.54], [9.473, 6.204, 20.8], [7.607, 1.841, 23.436], [5.865, 9.674, 24.537], [6.195, 5.699, 18.599], [3.931, 1.851, 21.342], [5.859, 0.432, 22.954], [7.603, 5.718, 24.914], [7.612, 7.092, 23.441], [4.109, 0.466, 24.91], [2.353, 2.953, 23.157], [9.36, 0.432, 22.95], [2.348, 5.681, 22.959], [8.344, 7.068, 16.872], [1.037, 9.567, 20.722], [1.417, 3.705, 16.951], [3.699, 9.72, 20.613], [0.606, 5.714, 24.919], [2.363, 9.674, 24.542], [6.663, 1.815, 17.176], [9.354, 2.959, 23.148], [2.322, 9.147, 12.548], [3.906, 2.58, 11.121], [7.686, 2.021, 15.065], [6.042, 9.246, 14.622], [9.907, 4.516, 19.885], [7.658, 2.071, 21.39], [0.57, 1.122, 16.779], [9.689, 4.941, 17.218], [5.843, 10.225, 10.382], [3.274, 1.642, 16.083], [1.459, 9.746, 15.09], [5.919, 8.076, 19.557], [9.332, 2.328, 18.079], [1.468, 4.286, 14.538], [2.37, 4.371, 20.924], [9.885, 8.258, 15.408], [2.66, 8.626, 18.374], [4.311, 10.387, 18.054], [5.498, 5.172, 14.73], [2.802, 6.65, 17.068], [7.535, 4.041, 11.746], [0.742, 6.213, 15.665], [2.92, 0.968, 13.552], [5.318, 7.237, 16.033]]}, "structure_after_r2SCAN": {"cell_angstrom": [10.5, 10.5, 30.0], "elements": "Si O Si O O O O O O Si O O Si O O O Si O O O Si O O O Si O O O O O Si O Si Si Si Si Si Si O O O O O Si Si O O O Si O O Si O Si Si O O Si O Si O O O O Si O O O O O Si O O O O Hf O O O O Hf O O Hf O Hf Hf O O O O O Hf O Hf O Hf O Hf Hf Hf O Hf O Hf O Hf O Hf O O Hf O O Hf O Hf O O O O O O Hf Hf Hf Hf O O O O Hf O O O O O O O O O Hf O O O Sr Sr Sr O O Sr Sr Sr O O O O Sr Sr Sr O Sr Sr Sr O O O O", "tags": "110101100111101110000000111110101111000111001001001010011001101110010001122221121222121211112112111212122211222112112211121112211222222211112212111111111111111111111111", "positions_angstrom": [[10.116, 1.787, 13.047], [0.451, 2.797, 12.068], [9.562, 9.841, 6.313], [9.69, 7.795, 9.053], [8.583, 8.67, 5.705], [8.569, 1.729, 12.507], [0.322, 0.36, 12.872], [3.155, 3.699, 7.868], [9.185, 4.072, 5.608], [2.506, 6.114, 10.872], [3.486, 0.595, 9.61], [9.827, 4.622, 10.51], [8.116, 7.504, 9.276], [2.905, 9.26, 7.601], [3.595, 8.624, 10.166], [5.546, 3.378, 9.58], [2.777, 9.731, 9.203], [1.441, 1.63, 7.304], [7.373, 2.01, 5.788], [2.531, 6.176, 7.318], [7.741, 3.559, 6.239], [5.068, 5.57, 7.598], [2.299, 7.861, 5.378], [6.284, 1.317, 8.059], [1.738, 10.312, 13.533], [1.332, 3.04, 9.63], [10.075, 8.48, 11.521], [7.837, 2.024, 9.982], [7.651, 8.38, 10.605], [8.574, 0.166, 7.33], [8.574, 8.05, 12.001], [7.752, 3.458, 7.895], [3.599, 8.477, 11.84], [6.752, 2.668, 8.9], [7.434, 2.373, 11.517], [3.836, 1.919, 14.339], [7.122, 0.737, 6.803], [2.515, 6.272, 5.701], [0.587, 4.054, 7.324], [5.003, 8.973, 12.35], [6.042, 1.694, 11.84], [3.485, 5.544, 9.729], [2.121, 0.061, 5.4], [1.067, 1.28, 5.735], [8.391, 5.221, 10.988], [4.037, 5.784, 5.224], [10.129, 0.573, 5.401], [1.191, 9.53, 9.611], [3.575, 5.255, 8.153], [0.416, 9.106, 6.825], [10.121, 2.478, 14.481], [7.108, 8.424, 6.404], [5.244, 1.205, 14.507], [5.492, 5.781, 6.038], [1.964, 9.177, 6.275], [1.808, 4.786, 11.527], [8.11, 8.706, 13.338], [1.657, 3.068, 8.04], [7.347, 8.009, 7.964], [0.649, 3.816, 10.877], [7.794, 5.953, 9.65], [6.373, 9.893, 6.245], [3.37, 6.829, 12.035], [1.327, 6.981, 10.248], [0.343, 8.258, 10.117], [0.985, 2.749, 5.026], [1.237, 5.369, 5.153], [3.813, 3.396, 13.634], [6.233, 7.219, 5.772], [6.572, 4.59, 5.712], [0.334, 4.105, 5.723], [8.559, 6.395, 12.089], [6.948, 4.5, 15.754], [2.068, 8.485, 22.85], [0.304, 3.552, 24.665], [3.816, 7.372, 23.137], [5.562, 5.965, 22.651], [6.998, 3.705, 19.117], [4.603, 4.604, 20.536], [7.321, 0.745, 24.602], [5.49, 2.796, 20.309], [3.812, 3.556, 24.664], [0.311, 0.743, 24.608], [3.81, 2.121, 23.139], [4.056, 4.591, 16.406], [0.316, 7.369, 23.144], [8.893, 2.849, 19.743], [7.308, 3.555, 24.661], [7.316, 9.543, 21.308], [4.46, 2.982, 18.496], [5.809, 0.765, 19.448], [6.232, 9.714, 17.063], [9.059, 4.704, 24.238], [2.069, 1.657, 18.53], [5.405, 6.378, 20.329], [2.055, 0.708, 22.654], [9.152, 9.809, 20.677], [3.84, 7.452, 21.04], [5.914, 4.052, 17.422], [2.058, 4.704, 24.239], [2.116, 8.192, 19.945], [5.56, 3.236, 22.844], [1.961, 0.965, 20.456], [3.809, 5.996, 24.605], [0.306, 2.118, 23.136], [3.823, 8.804, 24.665], [5.481, 9.772, 20.704], [0.448, 7.182, 21.065], [5.561, 4.706, 24.233], [7.316, 8.804, 24.663], [5.567, 8.488, 22.842], [7.454, 0.698, 17.706], [2.24, 6.375, 19.072], [9.059, 5.964, 22.658], [6.334, 7.695, 17.366], [8.762, 0.674, 19.334], [9.069, 9.957, 24.234], [9.07, 8.486, 22.85], [9.044, 8.197, 19.518], [0.307, 2.259, 20.874], [7.254, 6.735, 21.024], [0.321, 8.801, 24.671], [8.572, 0.282, 16.116], [2.852, 3.19, 17.282], [9.171, 6.487, 20.502], [7.312, 2.12, 23.132], [5.569, 9.954, 24.234], [5.818, 5.949, 18.33], [3.645, 2.102, 21.037], [5.564, 0.712, 22.651], [7.307, 5.997, 24.611], [7.316, 7.371, 23.138], [3.813, 0.745, 24.607], [2.058, 3.232, 22.853], [9.065, 0.711, 22.647], [2.053, 5.96, 22.655], [8.091, 7.295, 16.698], [0.736, 9.838, 20.497], [1.118, 3.869, 16.782], [3.392, 9.967, 20.29], [0.31, 5.993, 24.616], [2.068, 9.954, 24.239], [6.367, 2.092, 16.925], [9.058, 3.239, 22.845], [2.287, 9.142, 12.503], [3.857, 2.606, 11.124], [7.51, 2.306, 14.896], [6.09, 9.468, 14.538], [9.61, 4.8, 19.585], [7.37, 2.342, 21.088], [0.269, 1.287, 16.674], [9.428, 5.121, 16.974], [5.82, 10.211, 10.382], [3.024, 1.896, 15.786], [1.415, 9.848, 15.01], [5.615, 8.333, 19.302], [9.024, 2.619, 17.789], [1.316, 4.396, 14.416], [2.05, 4.616, 20.626], [9.753, 8.436, 15.349], [2.248, 8.883, 18.107], [3.963, 10.552, 17.764], [5.221, 5.458, 14.455], [2.558, 6.918, 16.804], [7.539, 4.03, 11.691], [0.531, 6.361, 15.419], [2.834, 1.028, 13.326], [5.094, 7.488, 15.794]]}, "run_times": ["melt and quench of 2 cells with the learned potential PET-MAD, 64 runs (168 atoms): 3,206 to 5,577 s each on 4 vCPUs (AMD EPYC, Intel Xeon).", "r²SCAN relaxation, 128 runs (168 atoms): 98 to 1,326 s each on 16 vCPUs (AMD EPYC, Intel Xeon).", "HSE06 single point, 4 runs (168 atoms): 426 to 1,154 s each on 16 vCPUs (AMD EPYC, Intel Xeon)."]}